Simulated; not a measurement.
{"fragment": "SiCl2", "formula": "SiCl2", "covered_by": "Si*, 16 in the cell, or 15.9 a nm²", "face": "Rh(111)", "about": "Part of a network of reactions for the thermal atomic layer deposition of Rh on itself. The slab was cut from the crystal at rev-vdW-DF2's lattice (a = 3.811 Å), and is 6.6 Å thick, with its lowest 50% of atoms held. In rev-vdW-DF2's tests of this slab with Cl, CO and an adatom, a finer k-mesh than the energies' moved an energy of adsorption by up to 0.01 eV (0.6%), a wider cell (where the site was the same) by 0.04 eV (2.1%), and more held layers by 0.06 eV (3.0%), where the percentages are of those energies' mean size. The clean slab has no moment in rev-vdW-DF2, but r²SCAN+rVV10 has a magnetic state that is 3 meV an atom lower, which isn't used.", "method": "Plane-wave PAW DFT in our DFT code. rev-vdW-DF2 made the structures and vibrations, from starts that learned potentials proposed, and r²SCAN+rVV10, optB88-vdW and RPBE are single points on those structures. optB88-vdW is close kin to rev-vdW-DF2, so their agreement shows little. RPBE has no dispersion, so it binds large fragments too weakly, to the slab and to each other. A star marks what is adsorbed. Energies are electronic, with no zero-point energy unless they say so. PET-MAD ran with D3 dispersion. The slab is Rh64, with its lowest 32 atoms held, in a cell of 1.01 nm² by 25 Å, with a dipole correction. Its k-mesh is 2×2 shifted for structures and 3×3 shifted for energies, which are extrapolated from a Gaussian smearing of 0.2 eV. Each energy had a search for lower electronic states. rev-vdW-DF2's also tested for a magnet, and the other methods have spin only where it found one. In a bond or a structure the slab's atoms are marked (s) and the layer's (l), and z is from the slab's highest atom under the layer alone. Atoms count as bonded within 1.22 times the sum of their covalent radii plus 0.1 Å, and hollows of different stacking aren't told apart. Wavenumbers are with the slab held still, so by the reduced mass the stretch of a bond to one of its atoms is too low, by up to about half where that atom is much the lighter. The layer is held still too, so the stretch of a heavy atom's bond to one of its light atoms can be several times too low. The layer serves as the surface. Its atoms stay near their places in the lowest arrangement found in which all touch the slab, and none of the slab's moves by over about 1.8 Å. Each energy is taken against that layer alone. Whatever the equation names is added to the whole layer. Whether such a layer would form, or last at a process's temperature, isn't tested here.", "the_layer_alone_in_rev-vdW-DF2": {"copies_by_their_bonds": {"Si to 3 Rh": 16}, "contacts_of_bonding_length_between_copies": {"Si–Si": 48}}, "known_errors": ["Against 9 binding energies of H, O and small molecules on Ru, Rh and Ir, derived from measurements, the mean absolute error was 0.33 eV (29% of the mean size) in rev-vdW-DF2, 0.49 (43%) in r²SCAN+rVV10, 0.33 (29%) in optB88-vdW and 0.29 (25%) in RPBE. In rev-vdW-DF2, all of them were too strong. RPBE's error is mostly that of NH₃ and two alkanes, which it binds too weakly or not at all. In rev-vdW-DF2, 7 differences between them of over 0.2 eV (0.61 on average) were 25% off, and 100% had the right sign. So rev-vdW-DF2 missed our pass mark (0.2 eV and 25%, with differences under 50% off and 85% right in sign). Trends between faces are barely tested. No measured case had a halogen, a precursor or a large ligand, or was on Mo or a compound.", "That check is of clean faces. Among spectators only two values were checked, water's binding among O on Ru and CO's barrier to burning among O on Rh (with 0.44 of a layer, against the measured 0.5), and the mean absolute error was 0.18 eV (20% of the mean size) in rev-vdW-DF2, 0.33 (37%) in r²SCAN+rVV10, 0.18 (21%) in optB88-vdW and 0.27 (30%) in RPBE. These are too few for a pass.", "A lower arrangement may exist. A fragment that is no step's reactant has seldom had such a start.", "Of 161 random states and tops on covered faces, a search twice as long from another seed found one lower by over 0.1 eV for 29 (18%), by 1.12 eV at most, and only a higher one for 25. It found one for 1 of the 2 that had none.", "In 14 random cases with no spin in the narrower cells, VASP's r²SCAN+rVV10 gave the saddles' heights over their two ends within 0.008 eV of this program's on average (1.0% of their mean size), and 0.04 eV at worst."], "search": "The learned potential PET-MAD relaxed 112 starts, and then 64 changes to the lowest. Another learned potential relaxed the lowest again, with more starts. DFT relaxed 3 of the proposed structures.", "reaction": "SiCl2(g) → SiCl2*", "its_energy_eV": {"covered": {"rev-vdW-DF2": -1.77, "r²SCAN+rVV10": -2.24, "optB88-vdW": -1.71, "RPBE": -1.12, "range": "1.12 eV, 65% of their mean size (0.53 eV without RPBE)", "signs": "agree"}, "clean": {"rev-vdW-DF2": -3.41, "r²SCAN+rVV10": -4.01, "optB88-vdW": -3.34, "RPBE": -2.53}}, "rise_from_the_clean_face_eV": {"rev-vdW-DF2": 1.64, "r²SCAN+rVV10": 1.77, "optB88-vdW": 1.64, "RPBE": 1.41, "range": "0.36 eV, 22% of their mean size (0.13 eV without RPBE)", "signs": "agree"}, "in_rev-vdW-DF2": {"bonded": "Si to 3 Si", "bonded_on_the_clean_face": "Cl to 1 Rh; Si to 3 Rh", "bonds_to_the_slab_Å": {"Si2–Si(l)": [2.4, 2.4, 2.86]}, "own_bonds_Å": {"Cl1–Si2": 2.08, "Si2–Cl3": 2.09}, "bader_charge_e": -0.04, "bader_charges_e": {"Cl1": -0.71, "Si2": 1.39, "Cl3": -0.72}, "work_function_eV": {"the_layer_alone": 5.14, "with_it": 5.27}, "wavenumbers_cm-1": "39 44 64 89 141 236 276 477 516", "structure_Å": "Cl1 0.00 0.00 5.15; Si2 0.03 -1.54 3.76; Cl3 0.05 -3.20 5.04; Si(l) 1.55 -1.80 1.92; Si(l) 0.05 0.59 1.86; Si(l) -1.48 -1.83 1.92"}, "run_times": ["a search for a fragment's layers with the learned potential PET-MAD (84 atoms): 1,274 s on 16 vCPUs (AMD EPYC).", "anneals by molecular dynamics, and relaxations with a learned potential, and not DFT (80 atoms): 94 s on one shared H100.", "relaxations with a learned potential, and not DFT, 2 runs (80 to 83 atoms): 3 to 18 s each on one shared H100.", "rev-vdW-DF2 relaxation of a slab in our DFT code, 7 runs (80 to 83 atoms): 31 to 233 s each on 16 vCPUs (AMD EPYC, Intel Xeon).", "rev-vdW-DF2 single point on a slab in our DFT code, with a search for lower electronic states, 4 runs (80 to 83 atoms): 25 to 1,054 s each on 16 vCPUs (AMD EPYC, Intel Xeon).", "a search for a fragment's poses with the learned potential PET-MAD (83 atoms): 346 s on 16 vCPUs (AMD EPYC).", "r²SCAN+rVV10 single point on a slab in our DFT code, with a search for lower electronic states, 2 runs (80 to 83 atoms): 162 to 286 s each on 16 vCPUs (AMD EPYC).", "optB88-vdW single point on a slab in our DFT code, with a search for lower electronic states, 2 runs (80 to 83 atoms): 47 to 74 s each on 16 vCPUs (AMD EPYC, Intel Xeon).", "RPBE single point on a slab in our DFT code, with a search for lower electronic states, 2 runs (80 to 83 atoms): 55 s each on 16 vCPUs (Intel Xeon).", "rev-vdW-DF2 force constants of an adsorbate by finite differences in our DFT code (83 atoms): 595 s on 16 vCPUs (Intel Xeon)."]}